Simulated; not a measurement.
{"material": "LaAl₀.₅Lu₀.₅O₃/KTa₀.₇₅Nb₀.₂₅O₃ on KTa₀.₇₅Nb₀.₂₅O₃(001)", "family": "junctions of perovskite oxides", "design": {"substrate": "KTa0.75Nb0.25O3", "face": "001", "first": "LaAl0.5Lu0.5O3", "second": "KTa0.75Nb0.25O3"}, "junction": "LaAl₀.₅Lu₀.₅O₃/KTa₀.₇₅Nb₀.₂₅O₃ on KTa₀.₇₅Nb₀.₂₅O₃(001)", "structure": "perovskite", "substrate": "KTa₀.₇₅Nb₀.₂₅O₃", "face": "(001)", "method": {"program": "dft", "version": "0.2.0 for most permittivities and relaxations of superlattices for the spin–orbit shift of a valence edge with Lu 4f", "settings": "PAW at 520 eV. Each layer is relaxed in r²SCAN as a strained bulk crystal. Its band edges are those of a dielectric-dependent hybrid, which is PBE0 with its share of exact exchange set once to the inverse of the layer's electronic permittivity in r²SCAN. r²SCAN adds the shifts from a finer k-mesh and from spin–orbit coupling. The potentials at the atoms of an r²SCAN superlattice line up the two layers, whose middles are held while the interfaces relax, and the barriers are the mean of its two interfaces'. Its mesh is 2×2×2 wherever r²SCAN's shifts on that are within 0.02 eV of those on the hybrids' usual mesh."}, "check_against_measurements": {"summary": "The barrier for holes was compared with five measured junctions (Schafranek et al., 2011; Treske et al., 2015; Baniecki et al., 2017; Kim et al., 2019; Hoffmann et al., 2026), which are too few for a verdict. Two of the five are photoemission values that their authors think 0.3 and 0.4 eV too small, and two more junctions were left out since laboratories disagree. Its mean error was 0.58 eV in a value, more than the measured values' mean size of 0.34 eV, and 0.43 eV in a change between two junctions, which beats predicting no change (0.73 eV) only through one of the five. Two barriers calculated as 1.1 eV were measured as 0.16 and 0.30 eV, and one calculated as −0.54 eV as 0.15 eV. HSE06, which hadn't been chosen beforehand, did better on the same five, with 0.37 eV in a value and 0.16 eV in a change. The barrier for electrons did worse than predicting no change, with a mean error of 1.2 eV on six junctions, whose values were derived from valence offsets and gaps, or from tunnelling fits that their authors call underestimates (Kim et al., 2017 and 2019; Cho et al., 2021). Alloys and the gaps are unchecked.", "properties": {"barrier for holes": {"bar": "missed, with too few cases, an error in a change of 0.43 eV, against a bar of 0.35 and 0.73 for predicting no change, and an error in a value of 0.58 eV, against a bar of 0.17", "least_change_taken_as_resolved": "0.75 eV"}}, "failed": {"barrier for electrons": "an error in a change of 0.83 eV, against a bar of 0.13 and 0.27 for predicting no change"}}, "warnings": "An alloy is one small ordered cell, the interfaces are undoped, and the atoms don't vibrate. Whether a layer could be grown, or would relax its strain, separate or take another structure, is untested. Each bulk layer keeps a centre of inversion, so a ferroelectric is calculated unpolarised. The superlattice's free planes can polarise. In five junctions with a titanate, barring their moves in the plane changed the r²SCAN line-up by up to 0.05 eV. Relaxed in the DFT code's r²SCAN, eleven alloys' lattice constants lay from 0.1% below to 0.8% above the interpolated ones, so an alloy's strains can be out by that much. Two B cations in equal amounts are in rock-salt order, whose gap may be far from a random alloy's. The layers share an AO plane at one interface and a BO₂ plane at the other, and the barriers are the mean of the two. Those planes leave no charge even where the cations' valences differ, so any electron gas is left out.", "definitions": "The barrier for electrons is the second layer's conduction edge less the first's, and that for holes is the first's valence edge less the second's. Of the four methods, the last is the result. The substrate only sets the lattice in the plane. Strain is positive under tension, against a lattice that in an alloy is interpolated linearly between calculated ones.", "barriers_from_the_first_layer_into_the_second_eV": {"r²SCAN": {"electrons": -2.855, "holes": 0.4}, "HSE06": {"electrons": -3.074, "holes": 0.22}, "dielectric-dependent hybrid": {"electrons": -3.154, "holes": 0.045}, "that hybrid with spin–orbit coupling": {"electrons": -3.198, "holes": 0.059}}, "calculated_alignment": "between straddling and staggered, as one barrier is under 0.1 eV", "layers": [{"material": "LaAl₀.₅Lu₀.₅O₃", "is_an_ordered_model_of_an_alloy": true, "strains_along_the_cell_vectors_in_the_plane_percent": [0.11, 0.11], "principal_strains_in_the_plane_percent": [0.11, 0.11], "strain_along_the_growth_percent": 0.38, "mean_bonds_A": {"Al–O": 1.933, "Lu–O": 2.179}, "warning": "The check against measurements took every spin–orbit shift from r²SCAN, so it doesn't test this layer's valence edge's, which is the hybrid's own.", "spin_orbit_shift_of_the_valence_edge": {"method": "the dielectric-dependent hybrid, in the DFT code's", "k_mesh": [2, 2, 2], "eV": 0.016}, "mean_B_O_B_angles_degrees": {"in the plane": 153.1, "across the plane": 151.5}, "electronic_permittivity_r2scan": 4.41, "share_of_exact_exchange": 0.227, "orbitals_of_the_edges_r2scan": {"valence": {"O 2p": 0.801, "Lu 4f": 0.162, "La 5p": 0.017, "La 5d": 0.013}, "conduction": {"O 2s": 0.015, "O 2p": 0.058, "Lu 5d": 0.105, "La 5d": 0.31, "La 4f": 0.508}}, "gap_eV": {"r²SCAN": 4.752, "HSE06": 6.075, "dielectric-dependent hybrid": 6.61, "that hybrid with spin–orbit coupling": 6.588}, "structure_before_relaxing_A": {"symbols": ["O", "O", "O", "O", "O", "O", "O", "O", "O", "O", "O", "O", "Al", "Lu", "Lu", "Al", "La", "La", "La", "La"], "cell": [[5.645, 0.0, 0.0], [0.0, 5.645, 0.0], [0.0, 0.0, 7.968914]], "positions": [[1.270125, 1.552375, -0.199242], [4.092625, 1.270125, 0.199242], [1.552375, 4.374875, -0.199242], [4.374875, 4.092625, 0.199242], [0.282223, 0.0, 1.992228], [2.540277, 2.8225, 1.992228], [1.270125, 1.552375, 4.183698], [4.092625, 1.270125, 3.785215], [1.552375, 4.374875, 4.183698], [4.374875, 4.092625, 3.785215], [-0.282223, 0.0, 5.976685], [3.104723, 2.8225, 5.976685], [0.0, 0.0, 0.0], [2.8225, 2.8225, 0.0], [0.0, 0.0, 3.984457], [2.8225, 2.8225, 3.984457], [2.8225, 0.0, 1.992228], [0.0, 2.8225, 1.992228], [2.8225, 0.0, 5.976685], [0.0, 2.8225, 5.976685]]}, "structure_after_relaxing_A": {"symbols": ["O", "O", "O", "O", "O", "O", "O", "O", "O", "O", "O", "O", "Al", "Lu", "Lu", "Al", "La", "La", "La", "La"], "cell": [[5.645, 0.0, 0.0], [0.0, 5.645, 0.0], [0.079913, 0.0, 8.004462]], "positions": [[1.182551, 1.543244, 7.626589], [4.133964, 1.124721, 0.37182], [1.590949, 4.520279, 7.632642], [4.542362, 4.101756, 0.377873], [0.511022, 0.116809, 1.872998], [2.351434, 2.939309, 2.129233], [1.351421, 1.697779, 4.374051], [3.965095, 1.279256, 3.624358], [1.759819, 4.365744, 4.380104], [4.373492, 3.947221, 3.630411], [5.213891, -0.116809, 6.131464], [3.373479, 2.705691, 5.875229], [-0.0, 0.0, -0.0], [2.8225, 2.8225, -0.0], [0.039957, 0.0, 4.002231], [2.862457, 2.8225, 4.002231], [2.893897, -0.183484, 2.014391], [-0.03144, 2.639016, 1.98784], [2.831017, 0.183484, 5.990072], [0.111353, 3.005984, 6.016622]]}}, {"material": "KTa₀.₇₅Nb₀.₂₅O₃", "is_an_ordered_model_of_an_alloy": true, "strains_along_the_cell_vectors_in_the_plane_percent": [0.0, 0.0], "principal_strains_in_the_plane_percent": [0.0, 0.0], "strain_along_the_growth_percent": -0.0, "mean_bonds_A": {"Ta–O": 1.995, "Nb–O": 1.997}, "mean_B_O_B_angles_degrees": {"in the plane": 180.0, "across the plane": 180.0}, "electronic_permittivity_r2scan": 5.11, "share_of_exact_exchange": 0.196, "orbitals_of_the_edges_r2scan": {"valence": {"O 2p": 1.0}, "conduction": {"Ta 5d": 0.439, "Nb 4d": 0.555}}, "gap_eV": {"r²SCAN": 2.296, "HSE06": 3.22, "dielectric-dependent hybrid": 3.5, "that hybrid with spin–orbit coupling": 3.45}, "structure_before_relaxing_A": {"symbols": ["O", "O", "O", "O", "O", "O", "O", "O", "O", "O", "O", "O", "Ta", "Ta", "Ta", "Nb", "K", "K", "K", "K"], "cell": [[5.645, 0.0, 0.0], [0.0, 5.645, 0.0], [0.0, 0.0, 7.983]], "positions": [[1.270125, 1.552375, -0.199581], [4.092625, 1.270125, 0.199581], [1.552375, 4.374875, -0.199581], [4.374875, 4.092625, 0.199581], [0.282242, 0.0, 1.99575], [2.540258, 2.8225, 1.99575], [1.270125, 1.552375, 4.191081], [4.092625, 1.270125, 3.791919], [1.552375, 4.374875, 4.191081], [4.374875, 4.092625, 3.791919], [-0.282242, 0.0, 5.98725], [3.104742, 2.8225, 5.98725], [0.0, 0.0, 0.0], [2.8225, 2.8225, 0.0], [0.0, 0.0, 3.9915], [2.8225, 2.8225, 3.9915], [2.8225, 0.0, 1.99575], [0.0, 2.8225, 1.99575], [2.8225, 0.0, 5.98725], [0.0, 2.8225, 5.98725]]}, "structure_after_relaxing_A": {"symbols": ["O", "O", "O", "O", "O", "O", "O", "O", "O", "O", "O", "O", "Ta", "Ta", "Ta", "Nb", "K", "K", "K", "K"], "cell": [[5.645, 0.0, 0.0], [0.0, 5.645, 0.0], [8.2e-05, 0.000202, 7.982771]], "positions": [[1.411265, 1.411433, 7.982654], [4.23375, 1.41106, 0.000147], [1.411332, 4.234142, 7.982624], [4.233817, 4.233769, 0.000117], [0.000167, -7.1e-05, 1.995655], [2.822331, 2.822448, 1.99424], [1.410139, 1.410206, 3.991533], [4.235041, 1.410151, 3.991252], [1.41004, 4.235051, 3.991519], [4.234943, 4.234996, 3.991238], [5.644915, 0.000273, 5.987116], [2.82275, 2.822755, 5.988531], [0.0, 0.0, 0.0], [2.8225, 2.8225, 0.0], [4.1e-05, 0.000101, 3.991386], [2.822541, 2.822601, 3.991386], [2.822458, -5.5e-05, 1.998887], [-1.6e-05, 2.822466, 1.998804], [2.822624, 0.000258, 5.983884], [9.8e-05, 2.822736, 5.983967]]}}], "superlattice": {"thicknesses_A": {"KTa₀.₇₅Nb₀.₂₅O₃": 22.0, "LaAl₀.₅Lu₀.₅O₃": 26.0}, "atoms_held": [1, 3, 6, 8, 11, 14, 17, 20, 23, 26, 29, 31, 34, 36, 39, 42, 45, 48, 51, 53, 56, 59, 63, 66, 70, 73, 76, 79, 82, 85, 89, 92, 95, 98, 102, 105, 108, 111, 115, 118], "structure_before_relaxing_A": {"symbols": ["O", "O", "O", "O", "O", "O", "O", "O", "O", "O", "O", "O", "O", "O", "O", "O", "O", "O", "O", "O", "O", "O", "O", "O", "O", "O", "O", "O", "O", "O", "O", "O", "O", "Ta", "Ta", "Ta", "Ta", "Ta", "Ta", "Ta", "Ta", "Nb", "Nb", "Nb", "K", "K", "K", "K", "K", "K", "K", "K", "K", "K", "K", "O", "O", "O", "O", "O", "O", "O", "O", "O", "O", "O", "O", "O", "O", "O", "O", "O", "O", "O", "O", "O", "O", "O", "O", "O", "O", "O", "O", "O", "O", "O", "O", "O", "O", "O", "O", "O", "O", "O", "Al", "Al", "Al", "Lu", "Lu", "Lu", "Lu", "Lu", "Lu", "Lu", "Al", "Al", "Al", "La", "La", "La", "La", "La", "La", "La", "La", "La", "La", "La", "La", "La"], "cell": [[5.645, 0.0, 0.0], [0.0, 5.645, 0.0], [0.259943, 0.000556, 47.967122]], "positions": [[1.671126, 1.411786, 47.967005], [1.411265, 1.411433, 7.982654], [1.411347, 1.411635, 15.965425], [4.233832, 1.411262, 7.982918], [4.233914, 1.411464, 15.965689], [1.671193, 4.234495, 47.966975], [1.411332, 4.234142, 7.982624], [1.411414, 4.234344, 15.965395], [4.233899, 4.233971, 7.982888], [4.233981, 4.234173, 15.965659], [5.645167, 5.644929, 1.995655], [5.645249, 0.000131, 9.978426], [5.645331, 0.000333, 17.961197], [2.822331, 2.822448, 1.99424], [2.822413, 2.82265, 9.977011], [2.822495, 2.822852, 17.959782], [1.410139, 1.410206, 3.991533], [1.410221, 1.410408, 11.974304], [1.410303, 1.41061, 19.957075], [4.235041, 1.410151, 3.991252], [4.235123, 1.410353, 11.974023], [4.235205, 1.410555, 19.956794], [1.41004, 4.235051, 3.991519], [1.410122, 4.235253, 11.97429], [1.410204, 4.235455, 19.957061], [4.234943, 4.234996, 3.991238], [4.235025, 4.235198, 11.974009], [4.235107, 4.2354, 19.95678], [5.644915, 0.000273, 5.987116], [5.644997, 0.000475, 13.969887], [2.82275, 2.822755, 5.988531], [2.822832, 2.822957, 13.971302], [2.822914, 2.823159, 21.954073], [0.0, -0.0, -0.0], [5.645082, 0.000202, 7.982771], [5.645164, 0.000404, 15.965542], [2.822582, 2.822702, 7.982771], [2.822664, 2.822904, 15.965542], [5.645041, 0.000101, 3.991386], [5.645123, 0.000303, 11.974157], [5.645205, 0.000505, 19.956928], [2.822541, 2.822601, 3.991386], [2.822623, 2.822803, 11.974157], [2.822705, 2.823005, 19.956928], [2.822458, 5.644945, 1.998887], [2.82254, 0.000147, 9.981658], [2.822622, 0.000349, 17.964429], [5.644984, 2.822466, 1.998804], [5.645066, 2.822668, 9.981575], [5.645148, 2.82287, 17.964346], [2.822624, 0.000258, 5.983884], [2.822706, 0.00046, 13.966655], [5.645098, 2.822736, 5.983967], [5.64518, 2.822938, 13.966738], [5.645262, 2.82314, 21.949509], [1.122842, 1.5438, 23.575863], [1.202755, 1.5438, 31.580325], [1.282668, 1.5438, 39.584787], [4.154168, 1.125276, 24.325556], [4.234081, 1.125276, 32.330018], [4.313994, 1.125276, 40.33448], [4.133964, 1.124721, 0.37182], [1.53124, 4.520834, 23.581916], [1.611153, 4.520834, 31.586378], [1.691066, 4.520834, 39.59084], [4.562566, 4.102312, 24.331609], [4.642479, 4.102312, 32.336071], [4.722392, 4.102312, 40.340533], [4.542362, 4.101756, 0.377873], [0.531226, 0.117364, 25.826734], [0.611139, 0.117364, 33.831196], [0.691052, 0.117364, 41.835658], [2.371638, 2.939864, 26.082969], [2.451551, 2.939864, 34.087431], [2.531464, 2.939864, 42.091893], [1.371625, 1.698334, 28.327787], [1.451538, 1.698334, 36.332249], [1.531451, 1.698334, 44.336711], [3.985299, 1.279811, 27.578094], [4.065212, 1.279811, 35.582556], [4.145125, 1.279811, 43.587018], [1.780023, 4.3663, 28.33384], [1.859936, 4.3663, 36.338302], [1.939849, 4.3663, 44.342764], [4.393696, 3.947776, 27.584147], [4.473609, 3.947776, 35.588609], [4.553522, 3.947776, 43.593071], [5.154182, 5.528746, 22.080738], [5.234095, 5.528746, 30.0852], [5.314008, 5.528746, 38.089662], [5.393921, 5.528746, 46.094124], [3.393683, 2.706246, 29.828965], [3.473596, 2.706246, 37.833427], [3.553509, 2.706246, 45.837889], [5.665204, 0.000555, 23.953736], [5.745117, 0.000555, 31.958198], [5.82503, 0.000555, 39.96266], [2.842704, 2.823055, 23.953736], [2.922617, 2.823055, 31.958198], [3.00253, 2.823055, 39.96266], [2.8225, 2.8225, -0.0], [5.705161, 0.000555, 27.955967], [5.785074, 0.000555, 35.960429], [5.864987, 0.000555, 43.964891], [2.882661, 2.823055, 27.955967], [2.962574, 2.823055, 35.960429], [3.042487, 2.823055, 43.964891], [2.914101, 5.462071, 25.968127], [2.994014, 5.462071, 33.972589], [3.073927, 5.462071, 41.977051], [5.633764, 2.639571, 25.941576], [5.713677, 2.639571, 33.946038], [5.79359, 2.639571, 41.9505], [2.771308, 0.184039, 21.939346], [2.851221, 0.184039, 29.943808], [2.931134, 0.184039, 37.94827], [3.011047, 0.184039, 45.952732], [5.776557, 3.00654, 29.970358], [0.21147, 3.006539, 37.97482], [0.291383, 3.00654, 45.979282]]}, "structure_after_relaxing_A": {"symbols": ["O", "O", "O", "O", "O", "O", "O", "O", "O", "O", "O", "O", "O", "O", "O", "O", "O", "O", "O", "O", "O", "O", "O", "O", "O", "O", "O", "O", "O", "O", "O", "O", "O", "Ta", "Ta", "Ta", "Ta", "Ta", "Ta", "Ta", "Ta", "Nb", "Nb", "Nb", "K", "K", "K", "K", "K", "K", "K", "K", "K", "K", "K", "O", "O", "O", "O", "O", "O", "O", "O", "O", "O", "O", "O", "O", "O", "O", "O", "O", "O", "O", "O", "O", "O", "O", "O", "O", "O", "O", "O", "O", "O", "O", "O", "O", "O", "O", "O", "O", "O", "O", "Al", "Al", "Al", "Lu", "Lu", "Lu", "Lu", "Lu", "Lu", "Lu", "Al", "Al", "Al", "La", "La", "La", "La", "La", "La", "La", "La", "La", "La", "La", "La", "La"], "cell": [[5.645, 0.0, 0.0], [0.0, 5.645, 0.0], [0.259943, 0.000556, 47.967122]], "positions": [[1.36071, 1.531264, 47.506507], [1.411265, 1.411433, 7.982654], [1.406013, 1.408771, 15.945817], [4.233832, 1.411262, 7.982918], [4.229179, 1.409541, 15.98307], [1.776916, 4.517703, 47.476593], [1.411332, 4.234142, 7.982624], [1.407558, 4.22712, 15.943926], [4.233899, 4.233971, 7.982888], [4.226031, 4.228118, 15.983037], [5.756078, 5.665066, 1.97357], [5.645249, 0.000131, 9.978426], [5.701236, -0.020268, 17.958351], [2.708348, 2.860757, 2.126748], [2.822413, 2.82265, 9.977011], [2.746324, 2.806643, 17.949814], [1.399548, 1.408364, 4.064245], [1.410221, 1.410408, 11.974304], [1.439877, 1.343566, 20.095927], [4.239751, 1.415096, 3.991], [4.235123, 1.410353, 11.974023], [4.209367, 1.36393, 19.848191], [1.39354, 4.255114, 4.065688], [1.410122, 4.235253, 11.97429], [1.451745, 4.261006, 20.104137], [4.242174, 4.259946, 3.992185], [4.235025, 4.235198, 11.974009], [4.23134, 4.221045, 19.880094], [5.623391, 0.007825, 6.001617], [5.644997, 0.000475, 13.969887], [2.833082, 2.836785, 6.024096], [2.822832, 2.822957, 13.971302], [3.027625, 2.697213, 21.823825], [-0.083008, -0.002508, 0.037697], [5.645082, 0.000202, 7.982771], [5.651534, 0.007682, 15.976575], [2.822582, 2.822702, 7.982771], [2.819646, 2.83086, 15.943461], [5.652083, -0.084715, 4.0472], [5.645123, 0.000303, 11.974157], [5.607672, 0.074118, 19.999815], [2.813688, 2.725103, 4.005684], [2.822623, 2.822803, 11.974157], [2.831785, 2.911073, 19.925692], [2.814766, 5.596907, 2.09188], [2.82254, 0.000147, 9.981658], [2.811689, 0.020484, 17.929346], [5.623912, 2.774522, 2.091002], [5.645066, 2.822668, 9.981575], [5.64176, 2.834719, 17.942074], [2.824993, -0.024636, 6.012861], [2.822706, 0.00046, 13.966655], [5.64021, 2.802781, 6.012658], [5.64518, 2.822938, 13.966738], [5.677458, 2.890983, 22.036633], [1.315182, 1.401838, 23.740248], [1.202755, 1.5438, 31.580325], [1.288049, 1.541425, 39.563254], [4.240648, 1.144029, 24.225573], [4.234081, 1.125276, 32.330018], [4.315899, 1.130106, 40.302542], [3.977192, 1.05324, 0.00911], [1.609448, 4.533203, 23.685737], [1.611153, 4.520834, 31.586378], [1.687378, 4.513741, 39.571984], [4.550048, 4.187774, 24.315317], [4.642479, 4.102312, 32.336071], [4.714121, 4.1065, 40.313204], [4.601051, 3.969689, 0.010797], [0.515725, 0.083069, 25.877804], [0.611139, 0.117364, 33.831196], [0.691681, 0.115991, 41.761216], [2.40042, 2.956379, 26.102166], [2.451551, 2.939864, 34.087431], [2.531494, 2.936449, 42.043539], [1.382454, 1.715678, 28.328746], [1.451538, 1.698334, 36.332249], [1.517028, 1.689961, 44.235772], [3.996992, 1.29409, 27.575692], [4.065212, 1.279811, 35.582556], [4.139475, 1.276723, 43.532677], [1.800669, 4.384692, 28.342346], [1.859936, 4.3663, 36.338302], [1.925572, 4.364954, 44.240058], [4.42171, 3.946257, 27.591821], [4.473609, 3.947776, 35.588609], [4.552222, 3.936182, 43.545132], [5.377952, 5.631318, 21.918475], [5.233464, 5.53154, 30.097251], [5.314008, 5.528746, 38.089662], [5.42465, 5.55205, 45.941554], [3.40299, 2.712281, 29.834865], [3.473596, 2.706246, 37.833427], [3.493605, 2.706183, 45.760319], [5.751195, -0.00958, 24.019553], [5.745117, 0.000555, 31.958198], [5.822515, 0.001099, 39.926082], [2.868051, 2.828686, 23.99756], [2.922617, 2.823055, 31.958198], [3.003129, 2.822476, 39.93382], [2.794134, 2.858032, -0.003733], [5.709865, 0.016598, 27.973378], [5.785074, 0.000555, 35.960429], [5.870463, -0.0083, 43.849194], [2.903326, 2.839233, 27.965057], [2.962574, 2.823055, 35.960429], [3.021207, 2.827594, 43.898887], [2.919273, 5.501342, 25.957372], [2.994014, 5.462071, 33.972589], [3.067551, 5.460323, 41.919805], [5.665801, 2.680598, 25.920045], [5.713677, 2.639571, 33.946038], [5.797889, 2.638901, 41.896053], [2.782511, 0.153366, 22.130577], [2.855287, 0.190647, 29.947024], [2.931134, 0.184039, 37.94827], [3.013424, 0.220128, 45.838509], [5.783223, 3.015981, 29.964333], [0.21147, 3.006539, 37.97482], [0.225638, 2.989931, 45.854642]]}}, "run_times": ["r²SCAN relaxation of a strained layer in the DFT code, 4 runs (20 atoms): 24 to 106 s each on 16 vCPUs (AMD EPYC, Intel Xeon).", "r²SCAN bands and permittivity of a strained layer in the DFT code, 2 runs (20 atoms): 68 to 69 s each on 16 vCPUs (AMD EPYC).", "r²SCAN, HSE06, dielectric-dependent hybrid and spin–orbit levels of a strained layer in the DFT code, 2 runs (20 atoms): 131 to 146 s each on 16 vCPUs (AMD EPYC).", "r²SCAN relaxation of the superlattice (120 atoms): 328 s on 16 vCPUs (AMD EPYC).", "r²SCAN levels of a strained layer in the DFT code, without and with spin–orbit coupling (20 atoms): 8 s on 32 vCPUs (AMD EPYC).", "dielectric-dependent hybrid levels of a strained layer in the DFT code, without and with spin–orbit coupling (20 atoms): 51 s on 32 vCPUs (AMD EPYC)."]}